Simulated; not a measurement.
{"formula": "IrB3", "space_group": "P-6m2", "property": "relaxed structure and formation energy", "method": {"name": "r²SCAN", "program": "dft", "known_error": "On alloys and other crystals with few anions or none in our tests, it missed measured formation enthalpies by 0.05 eV per atom and volumes by 1.5% on average. Its competing phases and elements may have used any of our builds. Put on one zero, their energies agreed within 0.13 meV per atom in nine of ten, but about one magnetic run in fifty ended in another state."}, "notes": ["A learned potential took the relaxation's first steps, and DFT finished it. No distortion of lower symmetry was looked for, except any that an order of spins or orbitals brings, so the crystal may be unstable against one.", "The values with spin–orbit coupling rest on a further run, with no atom moved. All the others leave it out.", "The hull is built from a list of measured and predicted phases of these elements, in the same method. Most of those were relaxed by a learned potential and then loosely by DFT, which in a few left the potential's cell as it was.", "In our tests the cohesive energies of 22 transition metals missed by 0.4 eV per atom on average, and a compound carries its elements' errors in proportion.", "The states at the Fermi level are averaged over about 0.1 eV.", "A label such as B1 counts that element's sites, in the structure's order.", "The formation energy is relative to fcc Ir and α-rhombohedral B.", "Our list of phases has no other structure of this formula, so none was compared."], "structure": {"cell": {"a": 2.919, "c": 4.608}, "sites": [["Ir", "1a", 0, 0, 0], ["B", "1b", 0, 0, 0.5], ["B", "2h", "1/3", "2/3", 0.3278]], "relaxed_in": "r²SCAN", "before_relaxation": {"source": "a calculated one from the Open Quantum Materials Database", "space_group": "P-6m2", "cell": {"a": 2.92, "c": 4.643}, "sites": [["Ir", "1a", 0, 0, 0], ["B", "1b", 0, 0, 0.5], ["B", "2h", "1/3", "2/3", 0.3286]]}}, "values": {"formation_energy_eV_per_atom": -0.002, "energy_above_hull_meV_per_atom": 132, "cohesive_energy_eV_per_atom": 6.43, "band_gap_eV": 0.0, "states_at_fermi_level_per_eV_per_atom": 0.36, "unenhanced_sommerfeld_coefficient_mJ_per_K2_per_mol_of_atoms": 0.85, "density_g_per_cm3": 10.97, "volume_Å3_per_atom": 8.5, "magnetic_order": "none", "formation_energy_with_spin_orbit_eV_per_atom": 0.004, "band_gap_with_spin_orbit_eV": 0.0, "states_at_fermi_level_with_spin_orbit_per_eV_per_atom": 0.38, "dimensions_of_bonding": 3, "is_polar": false, "nearest_neighbours_Å": {"B–B": 1.59, "Ir–B": 2.26}, "neighbours": {"Ir": "8 B (6 at 2.26 and 2 at 2.30 Å) and 6 Ir at 2.92 Å", "B1": "6 B at 1.86 Å and 2 Ir at 2.30 Å", "B2": "4 B (1 at 1.59 and 3 at 1.86 Å) and 3 Ir at 2.26 Å"}, "lowest_mixture_of_other_formulas": [{"formula": "Ir4B5", "space_group": "P2_1/m", "share_of_atoms": 0.562, "formation_energy_eV_per_atom": -0.238, "structure_is_from": "our own calculations"}, {"formula": "B", "share_of_atoms": 0.438}], "energy_above_that_mixture_meV_per_atom": 132}, "notes_on_the_results": {"notes": ["No lower state came from starting with parallel or opposed spins."]}, "run_times": {"relaxation_and_ground_state": ["The learned potential PET-MAD, first guess at the structure, which DFT may not use (4 atoms): 12 s on 4 vCPUs (AMD EPYC).", "r²SCAN single point, 7 runs: from 4 s (4 atoms, 1,152 k-points, light settings) to 11 s (8 atoms, 576 k-points, spin-polarised, light settings) on 4 vCPUs (AMD EPYC), summing to 52 s.", "r²SCAN relaxation (4 atoms, 1,352 k-points, 7 steps): 9 s on 4 vCPUs (AMD EPYC).", "r²SCAN relaxation (4 atoms, 7,935 k-points, 8 steps): 10 s on 16 vCPUs (AMD EPYC).", "r²SCAN single point with band energies (4 atoms, 1,764 k-points, bands at 424 k-points): 10 s on 4 vCPUs (AMD EPYC).", "r²SCAN single point with density of states (4 atoms, 5,200 k-points): 15 s on 4 vCPUs (AMD EPYC).", "r²SCAN+SOC single point with density of states (4 atoms, 5,200 k-points): 8 s on 16 vCPUs (AMD EPYC).", "Together these used 11 vCPU-minutes."]}}